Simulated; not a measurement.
{"formula": "Ba2Ta2O7", "space_group": "Imma", "property": "dielectric response", "method": {"name": "r²SCAN perturbation theory, at 0 K", "program": "dft"}, "notes": ["The indices and the reflectance, at normal incidence, hold well below the gap and above the vibrations, and the polarisability is by Clausius and Mossotti's relation. A single permittivity is a mean over directions, and the single index and the reflectance follow from the mean electronic permittivity. The principal indices are listed lowest first, and the birefringence is their spread.", "Tensors have x along a and y in the plane of a and b, and a Born tensor is that of the atom at its site's listed position, with a row for each direction of the field. An element's sites are numbered in the structure's order.", "The listed frequencies are harmonic, at Γ and transverse, with each degenerate set given once, and a negative one is imaginary. Stability away from Γ wasn't calculated.", "The values leave out spin–orbit coupling.", "The remaining notes are on the crystal's structure and ground state.", "In a wide-gap oxide of Ti, V, Nb, Ta, Mo or W, the gap in r²SCAN is typically 0 to 15% below the measured edge of absorption, by our tests.", "With spin–orbit coupling a gap in r²SCAN is usually too narrow, so it needn't be nearer the real one than the gap without."], "values": {"static_permittivity": null, "electronic_permittivity": 4.54, "ionic_permittivity": null, "refractive_index": 2.13, "principal_refractive_indices": [2.121, 2.128, 2.144], "birefringence": 0.023, "reflectance_below_the_gap": 0.131, "electronic_polarisability_Å3_per_formula_unit": 21.1, "static_permittivity_tensor": null, "electronic_permittivity_tensor": [[4.5, 0, 0], [0, 4.6, 0], [0, 0, 4.53]], "born_charges_e": [{"site": "Ba1", "mean": 2.83, "tensor": [[2.69, 0, 0], [0, 2.34, -0.13], [0, 0.11, 3.47]]}, {"site": "Ba2", "mean": 2.88, "tensor": [[2.95, 0, -0.47], [0, 3.03, 0], [-0.9, 0, 2.67]]}, {"site": "Ta1", "mean": 7.31, "tensor": [[6.79, 0, 0], [0, 7.98, 0.17], [0, 0.92, 7.15]]}, {"site": "Ta2", "mean": 7.65, "tensor": [[8.1, 0, 0.93], [0, 7.77, 0], [0.74, 0, 7.08]]}, {"site": "O1", "mean": -2.97, "tensor": [[-5.48, 0, 0], [0, -1.68, 0], [0, 0, -1.76]]}, {"site": "O2", "mean": -2.85, "tensor": [[-1.97, 0, 0], [0, -2.7, 0.88], [0, 0.85, -3.9]]}, {"site": "O3", "mean": -3.0, "tensor": [[-2.78, -1.26, -0.86], [-1.24, -3.51, -1.61], [-0.84, -1.61, -2.71]]}], "infrared_active_frequencies_cm-1": [-37, -14, 12, 16, 18, 37, 67, 80, 88, 93, 95, 146, 149, 151, 177, 189, 201, 240, 246, 260, 263, 289, 317, 318, 324, 354, 358, 387, 462, 473, 481, 496, 507, 531], "permittivity_that_each_adds": null, "other_optical_frequencies_cm-1": [37, 70, 85, 180, 185, 196, 225, 284, 288, 291, 300, 323, 339, 343, 351, 381, 396, 453, 455, 465, 470, 510, 564, 580, 610, 696, 815, 824, 847], "highest_polar_longitudinal_frequency_cm-1": 716}, "structure": {"cell": {"a": 7.647, "b": 10.698, "c": 7.971}, "sites": [["Ba", "4a", 0, 0, 0], ["Ba", "4c", 0.25, 0.25, 0.25], ["Ta", "4b", 0, 0, 0.5], ["Ta", "4d", 0.25, 0.25, 0.75], ["O", "4e", 0, 0.25, 0.8358], ["O", "8h", 0, 0.0906, 0.2901], ["O", "16j", 0.1895, 0.1187, 0.5821]], "relaxed_in": "r²SCAN", "starting_structure": "a calculated one from the Materials Project"}, "ground_state": {"method": "r²SCAN", "program": "dft", "energy_above_hull_meV_per_atom": 52, "magnetic_order": "none"}, "notes_on_the_results": {"notes": ["The static permittivity is too unsure to count as a result. A vibration at Γ is imaginary, at 37i cm⁻¹, so in r²SCAN the crystal would distort, unless zero-point motion or heat holds it. The ions' response holds only at a minimum. Moving the atoms along the vibration at 37i cm⁻¹ would lower the space group to Ima2. From the electrons and the real vibrations alone, the static permittivity would be 64.0 along a, 1082 along b and 1654 along c, with a mean of 933. That leaves out a polar vibration that came out imaginary or at zero, so a real crystal's value may be far higher for a field along that vibration's dipole.", "The lowest optical vibration's kinetic energy is 68% Ta and 24% Ba, and the highest one's 100% O.", "By site, the lowest vibration's kinetic energy is 65% Ta2 and 20% Ba2.", "The structure's symmetry forbids piezoelectricity.", "The remaining notes are on the crystal's structure and ground state.", "Another structure of this formula, one from the Materials Project in space group Cmcm, lies 38 meV per atom below the crystal."], "on_the_method": {"known_error": "In our tests against measurements, in r²SCAN, electronic permittivities under 5, in transition metals' compounds, were typically 10% off (4 crystals)."}}, "run_times": {"this_property": ["r²SCAN DFPT Γ-point phonons, permittivity and Born charges with their ground state (22 atoms, 3×3×3 k-mesh, further k-points of its own for the field's response): 51 s on 16 vCPUs (Intel Xeon).", "r²SCAN DFPT Γ-point phonons with their ground state (22 atoms, 5×5×5 k-mesh): 1.9 min on 16 vCPUs (Intel Xeon).", "Together these used 43 vCPU-minutes."]}}